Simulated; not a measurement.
{"property": "core-level binding energies and their shifts (XPS)", "surface": "α-cristobalite SiO₂(101) with 4.9 single silanols per nm²", "species": "HfCp2Cl2 (dichlorobis(cyclopentadienyl)hafnium), adsorbed whole. No atom of it is within bonding distance of the surface. It accepts 1 hydrogen bond.", "structure_from": "r²SCAN+rVV10 in our DFT code relaxed it, after a search with a learned potential. It's the lowest structure found in which the adsorbate stays whole, and its reactions, which may lead lower, weren't searched for. In that functional it lies at -0.91 eV from the clean slab and the free adsorbate.", "series": ["Core levels after adsorption of compounds of Hf on α-cristobalite SiO₂(101) with 4.9 single silanols per nm², changing the ligands", "Core levels after adsorption of the compounds MCp2Cl2 on α-cristobalite SiO₂(101) with 4.9 single silanols per nm², changing the central atom M", "Core levels after adsorption of HfCp2Cl2 on hydroxylated crystalline oxides, changing the oxide", "Core levels after adsorption of HfCp2Cl2 on the metals, nitrides and oxides that meet in selective deposition, changing the surface"], "slab": "The slab was cut from the bulk crystal, with two sheets of tetrahedra. Its lowest layers are held at the bulk's places, and their cut bonds are capped with H. Its top was annealed with the learned potential PET-MAD-S 1.6, and r²SCAN+rVV10 then chose among several forms. Here its cell has 64 O, 32 Si, 26 H, Hf, 10 C and 2 Cl in all, on 1.63 nm², which makes 0.61 of the added species per nm².", "definition": "A binding energy is the energy that takes one electron out of that atom's core shell, with the other electrons relaxed and the nuclei held, as in the main line of an X-ray photoelectron spectrum (XPS). It counts from the clean face's vacuum level, with the substrate's own lines held where they are on the clean face, as spectra are aligned in practice. A measured spectrum counts from the sample's Fermi level, and so lies several eV lower, so it's the distances between the lines here, the substrate's included, that compare with one. A shift is this line less the other, so that a positive one is a higher binding energy. Its initial-state part is the change in the depth of the shell's Kohn–Sham level without a hole, and its final-state part is the rest, which is negative where the hole is better screened. Satellites, multiplets and vibrations are left out.", "method": "Plane-wave PAW DFT in VASP 6.6.1, in r²SCAN, HSE06 and PBEsol, all on that one structure, with a cutoff of 450 eV, real-space projectors, Gaussian smearing of 0.05 eV, the Γ point, and the Coulomb kernel cut off across the vacuum. The PAW files are O, Si_GW, H, Hf_sv_GW, C and Cl_GW. Each energy is the difference of two self-consistent total energies, with and without the hole (ΔSCF). The hole is spherical and has no spin, and the rest of the core is frozen. The runs have no spin. The electron leaves the slab. Our own classical correction turns the thin slab, with a hole in every cell, into a thick solid with one hole. It treats the hole as a charge in a layered dielectric (after Komsa and Pasquarello, Phys. Rev. Lett. 110, 095505, 2013), whose permittivity is the slab's own answer to a field in r²SCAN. With a hole the bands' fillings are held, with few or no empty bands, so VASP's warnings of too few bands and of their order are expected. The energy is minimised until a step gains under 3 meV, or for at most 16 steps (twice, if those still gain over 30), in PBEsol from the ground state's orbitals, and then in each other functional from the last one's. That aims at the state which grows out of the ground state, though where the hole pulls an empty level down, electrons can drift into it. Charges are Bader's, from critic2, and count the hole's own. They're only a rough guide to a shift, since a hole makes its atom's basin swell, and the border between two atoms of one element moves easily. So a species' gain of Bader electrons overstates what the hole draws from the slab, most of all where its atom is bonded to the surface. A bond here is a distance within about 0.4 Å of the sum of two covalent radii.", "scale": "The calculation gives only differences, so each functional is made to match one measured line of each element, which no shift depends on: Hf 4f7/2 at 14.2 eV from the Fermi level in hafnium (as given by the X-Ray Data Booklet), with HSE06 made to match r²SCAN on HfCl4 gas instead; Cl 2p3/2 at 207.39 eV in HCl gas (as given by Beach, 1985); C 1s at 290.84 eV in CH4 gas (as given by Wang and Chong, 2025); O 1s at 539.9 eV in H2O gas (as given by Ozaki et al., 2016); Si 2p3/2 at 107.1 eV in SiH4 gas (our estimate from the 107.3 eV that Ozaki et al., 2016 give for Si 2p, which we take for the doublet's centre). ", "known_errors": "Our lab check was on OH, water and small molecules on oxides, half of them on TiO₂. r²SCAN missed 14 measured shifts between two lines of one element in one sample by 0.30 eV on average, or 11% of their mean size (HSE06 by 0.31 eV and PBEsol by 0.29 eV), and by 1.1 at most, and had the right sign in 14 of the 14 of 0.2 eV or more. It missed 4 distances between lines of unlike elements by 0.34 eV on average, or 0.16% (HSE06 by 0.26 eV and PBEsol by 0.53 eV), and by 0.5 at most. That met our own marks. It had no case like this one, with such a species on this sort of substrate, so these values' errors may be larger. A transition metal's own line in a compound is less sure: r²SCAN missed 6 measured shifts of Ti, Cr, Fe and Co between gases by 0.45 eV on average, or 18% (HSE06 by 0.30 eV). The scale of Hf is set in a metallic crystal, and carries over to other materials less well. On such scales r²SCAN's binding energies of gases were off from measurements by -0.1 to +0.1 eV for Sn, -1.2 to -0.3 eV for Ti, -1.1 to -0.3 eV for Cr, +0.3 to +0.4 eV for Fe and +0.2 to +0.9 eV for Co (at most 0.3%), and no other element was tested. A distance between such a line and another element's has that error too, and shifts between like compounds should be surer. On the molecules by which we chose the PAW files, r²SCAN's shifts differed on average from those of all-electron PySCF, whose whole core relaxes, by 0.04 eV for Hf (2%; 3 molecules; 0.25 eV in the final-state part alone), 0.09 eV for Cl (3%; 7 molecules; 0.03 eV in the final-state part alone), 0.05 eV for C (1%; 10 molecules; 0.03 eV in the final-state part alone), 0.03 eV for O (2%; 8 molecules; 0.05 eV in the final-state part alone) and 0.18 eV for Si (7%; 6 molecules; 0.11 eV in the final-state part alone). In tests on a few insulators and semiconductors, a line moved by 0.03 eV on average and 0.16 at most with the holes twice as far apart, at the same coverage (21 holes, in PBEsol); by 0.03 eV on average and 0.10 at most with a thicker slab (9 holes, in PBEsol); by 0.01 eV on average and 0.08 at most with a finer k-mesh (15 holes, in PBEsol); by 0.03 eV on average and 0.13 at most with a cutoff of 600 eV and exact projectors (9 holes, in r²SCAN). Between our thin slabs of one compound, the distance of the substrate's own lines from each other varies by up to about 0.4 eV (0.7 in SrTiO₃). No shift of a surface species from a free molecule was checked against measurements, and such a one also has the error of the face's vacuum level. The lines are for this coverage, and include the field of the species in the other cells. In three PBEsol tests outside metals, a quarter of the coverage moved a line by 0.14 to 0.37 eV, or 14 to 27% of the species' change to the vacuum level. A line also depends on its structure: bonds 0.02 Å shorter moved one molecule's Hf 4f by 0.22 eV.", "substrate": {"about": "Its own lines are of a hole on one atom near the clean slab's middle, which is only 4 Å under its outermost atoms, moved by their initial-state shifts to the mean of that element's atoms there.", "binding_energy_eV": {"Si 2p3/2": {"r²SCAN": 108.64, "HSE06": 108.69, "PBEsol": 108.4}, "O 1s": {"r²SCAN": 537.97, "HSE06": 537.95, "PBEsol": 537.94}}, "electronic_permittivity_in_the_slab's_middle_in_r²SCAN": 2.2, "change_of_the_vacuum_level_from_the_clean_face's_in_r²SCAN_eV": -0.25}, "lines": [{"line": "Hf 4f7/2", "atom": "Hf1", "which_is": "Hf in HfCp2Cl2 (which has no bond to the surface), bonded to 2 Cl and 10 C", "atoms_like_it_with_itself": 1, "bond_lengths_ang": {"Cl": [2.39, 2.44], "C": "2.47 to 2.54"}, "height_over_the_clean_face's_outermost_heavy_atom_ang": 3.1, "binding_energy_eV": {"r²SCAN": 22.28, "HSE06": 22.15, "PBEsol": 22.0}, "shifts": [{"from": "free HfCp2Cl2's Hf bonded to 2 Cl and 10 C", "eV": {"r²SCAN": 0.07, "HSE06": 0.07, "PBEsol": 0.05}, "initial-state_part_in_r²SCAN_eV": 0.64, "final-state_part_in_r²SCAN_eV": -0.57}], "in_r²SCAN": {"bader_charge_without_and_with_the_hole_e": [2.19, 2.08], "species'_gain_of_bader_electrons_with_the_hole": 0.06, "correction_for_the_hole's_images_already_included_eV": 2.36}}, {"line": "Cl 2p3/2", "atom": "Cl2", "which_is": "Cl in HfCp2Cl2 (which has no bond to the surface), bonded to Hf", "atoms_like_it_with_itself": 2, "bond_lengths_ang": {"Hf": [2.39]}, "height_over_the_clean_face's_outermost_heavy_atom_ang": 5.0, "binding_energy_eV": {"r²SCAN": 204.27, "HSE06": 204.25, "PBEsol": 204.34}, "shifts": [{"from": "free HfCp2Cl2's Cl bonded to Hf", "eV": {"r²SCAN": 0.08, "HSE06": 0.07, "PBEsol": 0.06}, "initial-state_part_in_r²SCAN_eV": 0.6, "final-state_part_in_r²SCAN_eV": -0.52}], "in_r²SCAN": {"bader_charge_without_and_with_the_hole_e": [-0.65, 0.07], "species'_gain_of_bader_electrons_with_the_hole": 0.05, "range_of_the_like_atoms'_initial-state_shifts_from_this_one_eV": [0.0, 0.31], "correction_for_the_hole's_images_already_included_eV": 2.44}}, {"line": "C 1s", "atom": "C3", "which_is": "C in HfCp2Cl2 (which has no bond to the surface), bonded to H, 2 C and Hf", "atoms_like_it_with_itself": 10, "bond_lengths_ang": {"H": [1.08], "C": [1.41, 1.42], "Hf": [2.49]}, "height_over_the_clean_face's_outermost_heavy_atom_ang": 4.8, "binding_energy_eV": {"r²SCAN": 290.51, "HSE06": 290.58, "PBEsol": 290.57}, "shifts": [{"from": "free HfCp2Cl2's C bonded to H, 2 C and Hf", "eV": {"r²SCAN": -0.03, "HSE06": -0.03, "PBEsol": -0.05}, "initial-state_part_in_r²SCAN_eV": 0.48, "final-state_part_in_r²SCAN_eV": -0.51}], "in_r²SCAN": {"bader_charge_without_and_with_the_hole_e": [-0.15, -1.27], "species'_gain_of_bader_electrons_with_the_hole": 0.05, "range_of_the_like_atoms'_initial-state_shifts_from_this_one_eV": [-0.14, 0.25], "correction_for_the_hole's_images_already_included_eV": 2.42}}], "agreement_of_the_functionals": {"shifts_whose_sign_they_agree_on": 0, "shifts_whose_sign_they_disagree_on": 0, "other_shifts_within_0.1_eV_of_zero_in_one_or_more": 3, "their_mean_span": "0.02 eV, where the shifts are nearly zero"}, "structure": {"about": "In Å, with z along the outward normal. The atoms with lines are numbered, and the rest of the species and the slab's nearest atoms follow.", "cell_ang": [[12.857, 0.0, 0.0], [-2.052, 12.692, 0.0], [0.0, 0.0, 24.0]], "atoms": ["Hf1 0.00 0.00 0.00", "Cl2 -1.06 0.95 1.91", "C3 1.44 -1.04 1.75", "C 0.13 1.08 -2.25", "C -0.61 1.99 -1.45", "C 0.26 2.48 -0.46", "C 1.52 1.87 -0.61", "C 1.44 1.00 -1.74", "H -0.25 0.53 -3.10", "H -1.65 2.23 -1.58", "H -0.02 3.17 0.33", "H 2.39 2.04 0.00", "H 2.25 0.40 -2.14", "C 0.38 -1.95 1.52", "C 0.50 -2.45 0.20", "C 1.62 -1.83 -0.40", "C 2.21 -0.97 0.57", "H -0.41 -2.19 2.22", "H -0.17 -3.13 -0.29", "H 1.97 -2.00 -1.41", "H 3.10 -0.37 0.42", "H 1.61 -0.48 2.65", "Cl -1.98 -1.00 -1.00", "H -3.19 0.14 -2.44", "H 1.82 3.08 -2.64", "O -0.97 -1.14 -4.80", "O 0.15 -2.79 -3.07", "H -2.65 -2.73 -2.90", "O 1.61 -1.00 -4.38", "O -2.12 2.24 -4.37", "O 0.36 2.35 -5.24", "H 0.21 -3.76 -3.10", "O 2.70 1.39 -4.85", "Si 0.35 -2.02 -4.49", "O -3.80 0.68 -2.97", "O 1.99 3.59 -3.45", "Si 2.63 -0.15 -5.32", "O -3.48 -2.97 -3.33", "Si -1.10 3.01 -5.37", "Si -3.41 1.26 -4.42", "Si 1.87 2.79 -4.86"]}, "run_times": ["the ground state of a slab in VASP, in PBEsol and then r²SCAN and then HSE06, with its answer to a field (135 atoms): 1,465 s on 16 vCPUs (AMD EPYC).", "a core hole of a slab in VASP, in PBEsol and then r²SCAN and then HSE06, 3 runs (135 atoms): 1,152 to 1,432 s each on 16 vCPUs (AMD EPYC)."]}